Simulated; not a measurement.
{"formula": "C18H22Br4Hg2S2", "space_group": "P-1", "property": "Bader charges", "method": {"name": "r²SCAN+rVV10, with Bader's analysis of the density", "program": "our DFT code", "known_error": "In our tests on over 100 crystals, our DFT code's and VASP's mean charges of an element differed by 0.01 e in the median, and by about 0.3 e at most, in perchlorates, where our DFT code's match a calculation with all the electrons."}, "notes": ["Sites are numbered by element in the order of the structure's list, and are given only where an element's atoms differ by 0.05 e or more.", "A Bader charge is not an oxidation state: in a salt it's usually smaller, and in an alloy it also counts how the atoms share the space.", "Our own script averages the atoms' charges, and gives any maximum of the density on a bond between two like atoms of a non-metal or metalloid to those atoms.", "The values leave out spin–orbit coupling.", "The remaining notes are on the crystal's structure and ground state.", "The gap in r²SCAN+rVV10 is typically 20 to 30% too narrow, by our tests."], "values": {"mean_charges_e": {"Hg": 0.68, "C": -0.04, "H": 0.05, "S": 0.05, "Br": -0.48}, "charges_of_unlike_sites_e": {"C1": -0.01, "C2": -0.04, "C3": -0.05, "C4": -0.09, "C5": -0.04, "C6": -0.04, "C7": -0.03, "C8": -0.11, "C9": 0.03, "H1": 0.05, "H2": 0.06, "H3": 0.08, "H4": 0.06, "H5": 0.05, "H6": 0.03, "H7": 0.06, "H8": 0.01, "H9": 0.08, "H10": 0.04, "H11": 0.07, "Br1": -0.44, "Br2": -0.52}, "mean_basin_volumes_Å3": {"Hg": 23.7, "C": 10.3, "H": 6.6, "S": 22.0, "Br": 39.0}}, "structure": {"cell": {"a": 7.704, "b": 8.598, "c": 9.73, "alpha": 71.22, "beta": 73.22, "gamma": 91.5}, "sites": [["Hg", "2i", 0.2342, 0.5121, 0.0487], ["C", "2i", 0.0191, 0.833, 0.2841], ["C", "2i", 0.065, 0.1488, 0.5753], ["C", "2i", 0.0772, 0.1464, 0.8207], ["C", "2i", 0.2083, 0.7863, 0.2499], ["C", "2i", 0.2417, 0.1079, 0.5407], ["C", "2i", 0.2538, 0.1044, 0.7863], ["C", "2i", 0.3359, 0.0848, 0.6466], ["C", "2i", 0.4127, 0.5215, 0.3297], ["C", "2i", 0.4092, 0.5204, 0.4867], ["H", "2i", 0.0086, 0.8337, 0.5074], ["H", "2i", 0.0136, 0.1617, 0.93], ["H", "2i", 0.2907, 0.8437, 0.1302], ["H", "2i", 0.2802, 0.8166, 0.3214], ["H", "2i", 0.3048, 0.0952, 0.4304], ["H", "2i", 0.297, 0.4296, 0.5746], ["H", "2i", 0.3263, 0.0862, 0.8696], ["H", "2i", 0.3836, 0.6409, 0.498], ["H", "2i", 0.4348, 0.401, 0.3176], ["H", "2i", 0.4723, 0.0492, 0.6211], ["H", "2i", 0.5186, 0.6146, 0.2373], ["S", "2i", 0.1935, 0.56, 0.3001], ["Br", "2i", 0.1527, 0.6626, 0.8072], ["Br", "2i", 0.4008, 0.242, 0.0886]], "relaxed_in": "r²SCAN+rVV10", "starting_structure": "a measured one from the Crystallography Open Database"}, "ground_state": {"method": "r²SCAN+rVV10", "program": "our DFT code", "energy_above_hull_meV_per_atom": 86, "magnetic_order": "none"}, "run_times": {"this_property": ["Our DFT code, r²SCAN+rVV10 single point with Bader charges (48 atoms, 80 k-points): 27 s on 16 vCPUs (AMD EPYC)."]}}